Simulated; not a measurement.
{"formula": "MgB12C2", "space_group": "Imma", "property": "spin–orbit splittings at the band edges", "method": {"name": "r²SCAN with spin–orbit coupling", "program": "dft", "known_error": "In our tests on 11 semiconductors with no atom heavier than tellurium, r²SCAN's split-off energies were typically 5% under the measured ones (in Carrier and Wei, arXiv:cond-mat/0403409), while its gaps are usually too narrow, and its spin splittings have had only one test against measurement (Sakano et al., arXiv:1205.3005)."}, "notes": ["The bands, and so the gap, were made self-consistent with spin–orbit coupling, with no atom moved.", "The crystal has an inversion, which with time reversal keeps every level twofold, so no band's spins are split.", "Coordinates of k are in the reciprocal axes of the conventional cell.", "The remaining notes are on the crystal's structure and ground state.", "The gap in r²SCAN is typically 20 to 30% too narrow, by our tests."], "structure": {"cell": {"a": 5.603, "b": 9.802, "c": 7.915}, "sites": [["Mg", "4e", 0, 0.25, 0.1379], ["B", "8h", 0, 0.0936, 0.6814], ["B", "8h", 0, 0.1671, 0.4794], ["B", "16j", 0.1615, 0.064, 0.3396], ["B", "16j", 0.2396, 0.085, 0.948], ["C", "8h", 0, 0.1619, 0.871]], "relaxed_in": "r²SCAN", "starting_structure": "a calculated one from the Materials Project"}, "values": {"r²SCAN_gap_without_the_coupling_eV": 2.41, "r²SCAN_gap_with_the_coupling_eV": 2.41, "valence_top_at": "near k = (0.07, 1, 0)", "conduction_bottom_at": "zone-boundary point k = (0.5, 0, 0.5)", "valence_spin_splitting_meV": 0, "valence_spin_splitting_coefficient_α_eV_Å": 0, "conduction_spin_splitting_meV": 0, "conduction_spin_splitting_coefficient_α_eV_Å": 0}, "ground_state": {"method": "r²SCAN", "program": "dft", "energy_above_hull_meV_per_atom": 0, "magnetic_order": "none"}, "notes_on_the_results": {"notes": ["Without the coupling, neither edge is a threefold level that lies clear of the other bands, so no split-off energy is given."]}, "run_times": {"this_property": ["r²SCAN+SOC single point with band energies (30 atoms, 45 k-points, with a search for the band edges): 2.0 min on 16 vCPUs (AMD EPYC)."]}}